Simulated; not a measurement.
{"formula": "Ba4ZrO6", "space_group": "R-3c", "property": "surface energy and band edges", "of": {"face": "(0 1 -1 2)", "terminations": ["O, with Ba at 0.41 Å beneath it as cut", "O, with 2 Ba at 0.80 Å beneath it as cut"]}, "method": {"name": "r²SCAN on a slab, with HSE06 for the band edges that are marked so", "program": "dft", "known_error": "In our tests on ten faces, ionisation energies were on average 0.4 eV off in HSE06 and 0.8 in r²SCAN, and up to 1.1 and 1.7 too low (MgO), and seven faces' affinities 0.3 and 0.4 eV off on average, and up to 0.9 and 1.2; the surface energy is untested."}, "notes": ["The band edges are the crystal's own, and leave out the face's states in the gap, which either side may hold.", "The cut breaks 20.8 Ba–O (2.64 to 2.85 Å) and 2.6 Zr–O (2.14 Å) bonds per nm², for the two new faces together.", "The slab's two sides differ, so its energy and stress are their means, and any pair of numbers is in the order of the terminations.", "The slab is bare and stoichiometric. A learned potential (PET-OMat) chose its cut and starting positions, from which r²SCAN relaxed it, with its middle held. A reconstruction may have been missed.", "The remaining notes are on the crystal's structure and ground state.", "The gap in r²SCAN is typically 20 to 30% too narrow, by our tests."], "caution": "Some of these results are doubtful; see the notes after them.", "structure": {"cell": {"a": 10.412, "c": 12.926}, "sites": [["Ba", "6a", 0, 0, 0.25], ["Ba", "18e", 0.3611, 0, 0.25], ["Zr", "6b", 0, 0, 0], ["O", "36f", 0.0234, 0.1772, 0.4036]], "relaxed_in": "r²SCAN", "starting_structure": "a calculated one from the Materials Project", "slab": {"atoms": 66, "thickness_A": 15.8, "surface_cell": {"a": 7.4, "b": 10.41, "gamma": 90.0}}}, "values": {"mean_surface_energy_J_per_m2": 0.92, "ionisation_energy_eV": [4.61, 2.88], "electron_affinity_eV": [1.02, -0.71], "ionisation_energy_hse06_eV": [5.24, 3.48], "electron_affinity_hse06_eV": [0.66, -1.1], "empty_surface_states_below_conduction_bottom_eV": 1.53, "mean_tensile_surface_stress_averaged_over_directions_N_per_m": -0.2, "outer_atoms_move_out_from_slab_middle_A": [{"O": -0.1}, {"O": -0.6}]}, "ground_state": {"method": "r²SCAN", "program": "dft", "energy_above_hull_meV_per_atom": 53, "magnetic_order": "none"}, "notes_on_the_results": {"notes": ["Relaxing moves O atoms by up to 1.1 Å, so the values are of a face that has rearranged, and may no longer end as it was cut.", "The lowest of the face's empty states lies only 0.82 eV under the lower of the two vacuum levels. If it's on that side, it may reach well outside the face.", "Another cut of this face gives 0.8 J/m², as the mean of its two sides.", "Another cut of this face gives 0.84 J/m²."]}, "run_times": {"this_property": ["The learned potential PET-OMat, first guess at the structure, which DFT may not use (22 atoms): 9 s on 4 vCPUs (AMD EPYC).", "The learned potential PET-OMat, screening and relaxations of candidate slabs, 3 runs (at most 128 atoms): from 2.0 min (1 face) to 4.8 min (12 faces) on 16 vCPUs, summing to 8.8 min.", "r²SCAN relaxation in a fixed cell (44 atoms, 6 k-points, cell with vacuum, 5 steps): 17 s on 16 vCPUs (AMD EPYC).", "r²SCAN single point, 3 runs: from 15 s (22 atoms, 36 k-points) to 74 s (44 atoms, 6 k-points, cell with vacuum) on 4 vCPUs, summing to 1.8 min.", "r²SCAN relaxation in a fixed cell, 12 runs (cell with vacuum): from 26 s (66 atoms, 6 k-points, 6 steps) to 86 s (66 atoms, 9 k-points, 8 steps) on 16 vCPUs (AMD EPYC), summing to 9.2 min.", "r²SCAN single point, 20 runs: from 10 s (44 atoms, 16 k-points) to 43 s (66 atoms, 9 k-points, cell with vacuum) on 16 vCPUs (AMD EPYC), summing to 7.9 min.", "r²SCAN single point, 4 runs: from 19 s (22 atoms, 30 k-points) to 40 s (44 atoms, 4 k-points, cell with vacuum) on 4 vCPUs (AMD EPYC), summing to 2.1 min.", "r²SCAN single point with band energies, 6 runs (66 atoms, cell with vacuum): from 43 s (6 k-points, bands at 17 k-points) to 98 s (9 k-points, bands at 20 k-points) on 16 vCPUs, summing to 7.1 min.", "r²SCAN single point with band energies (22 atoms, 3×3×3 k-mesh, bands at 1 k-point): 12 s on 4 vCPUs (AMD EPYC).", "HSE06 single point with band energies (22 atoms, 3×3×3 k-mesh, bands at 2 k-points): 25 s on 16 vCPUs (AMD EPYC).", "HSE06 single point, 6 runs (44 atoms, 4 k-points, cell with vacuum): 52 to 91 s each on 16 vCPUs (AMD EPYC), summing to 6.4 min.", "Together these used 11 vCPU-hours.", "These runs were for 7 cuts of its faces together."]}}